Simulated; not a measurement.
{"reaction": "CoEt(CO)4 → Co(CO)4 + Et", "what": "Loss of Et from tetracarbonyl(ethyl)cobalt as a radical, in the gas", "ligands": {"Et": "ethyl", "CO": "carbonyl"}, "about": "Each species is calculated as one uncharged molecule in vacuum, in its lowest form found, whatever its form in a real solid, liquid or vapour. Molecules are chosen to fill series, and some have never been made.", "series": ["Loss of X from Co(CO)4X as a radical, in the gas"], "method": {"program": "The DFT code, in Gaussian basis sets, with all electrons and scalar relativity (X2C).", "structures": "Shapes, conformers and spins were searched with the learned potential OrbMol-v2. The lowest few of each spin were then relaxed in PBE0-D3(BJ), which also gave the harmonic vibrations. That used x2c-TZVPPall on C and H, and the energies' basis on other atoms.", "energies": "Single points on those structures, each with a search for lower electronic states, in x2c-TZVPPall (quadruple zeta from K on) with added diffuse functions, and with no counterpoise correction. Open shells are unrestricted, and so is a singlet where that lowers it. Each species has the spin that is lowest in ωB97M-V, which is the main method. ωB97M(2) is a double hybrid. Its second-order term can fail badly for a partly filled d shell, above all in the first row.", "CCSD(T)": "On restricted Hartree–Fock orbitals, in x2c-TZVPPall, plus MP2's change on going to x2c-QZVPPall with added diffuse functions. Hf to Hg instead have cc-pwCVTZ-PP and cc-pwCVQZ-PP, with core potentials. The valence is correlated, with any shells just under it, and the rest is frozen. It isn't extrapolated to a complete basis.", "thermal_terms": "An ideal gas at 1 bar, of rigid rotors with PBE0-D3(BJ)'s unscaled harmonic vibrations. The entropy of modes under about 100 cm⁻¹ is damped by Grimme's formula. Only one conformer counts, so entropies and free energies of floppy molecules are rough. All the methods share these terms, and the spin–orbit shift.", "charges_and_bond_orders": "Intrinsic charges and spin populations come from the DFT code's own form of intrinsic atomic orbitals, and bond orders are Wiberg–Mayer indices in similar orbitals.", "spin_orbit_coupling": "Only degenerate radicals' first-order lowering is counted, from their PBE0 orbitals, or for a free atom from the DFT code's built-in PBE atom."}, "check_against_measurements": "On 30 measured transition metals' bond enthalpies (nearly all to F, Cl or methyl, and none of them to Zr or Hf), ωB97M-V is off by a mean of 18 kJ/mol (4.8%), and passes the marks that were set beforehand. Its changes between like molecules are 23% off, and 47 of the 49 clear ones have the right sign. The other methods' mean errors are PBE0-D3(BJ) 3.7%, r²SCAN-D4 6.2%, ωB97M(2) 5.3%, CCSD(T) 3.8% on 25. CCSD(T)'s leaves out 1 case with a free Cu atom or opposed spins, withheld by a rule made after this check showed that such values can be far off.", "check_of_the_search": "Of 139 random reactions that were searched again, with 2.5 times the effort and other random starts, 0 of 263 species and 2 of 32 saddles came out over 4 kJ/mol lower. The largest fall in a barrier was 41 kJ/mol (13%). The reaction enthalpies moved by a mean of 0.1 kJ/mol (0.04%). That leaves out 1 whose repeat hadn't ended.", "doubts": ["Some of these results are doubtful; see the notes after them."], "products_less_reactants": {"enthalpy_at_298_K_kJ_per_mol": {"ωB97M-V": 146.9, "PBE0-D3(BJ)": 142.6, "r²SCAN-D4": 154.2, "ωB97M(2)": 229.0, "CCSD(T)": 180.7}, "agreement": "The 5 values agree on its sign. They span 86 kJ/mol, or 59% of ωB97M-V's.", "its_parts_kJ_per_mol": {"ωB97M-V electronic energy": 163.5, "spin–orbit shift": 0.0, "PBE0-D3(BJ) zero-point energy": -21.9, "heating to 298 K": 5.3}, "PBE0-D3(BJ)_entropy_at_298_K_J_per_mol_K": 200, "ωB97M-V_Gibbs_energy_at_1_bar_kJ_per_mol": {"298 K": 87, "500 K": 46, "700 K": 6}, "D3(BJ)_dispersion's_part_of_PBE0's_value_kJ_per_mol": 16.8}, "the_broken_bond_in_PBE0-D3(BJ)": {"ligand": "Et", "distances_Å": {"Co–C": 2.073}, "bond_order": 0.55, "relaxed_force_constant_N_per_m": 144, "ligand's_intrinsic_charge_e": -0.17, "ligand's_Bader_charge_e": -0.12, "electronic_energy_to_part_the_unrelaxed_fragments_kJ_per_mol": 201, "their_relaxation_afterwards_kJ_per_mol": {"the rest": -10, "the ligand": -32}}, "ceilings_on_the_rate": {"method": "A rough ceiling, as no path was searched: the equilibrium constant, times the rate at which the two products would rejoin if every collision of hard spheres 5 Å across did so, and at most kT/h. A barrier to rejoining, a change of spin or the need to line up makes the real rate lower, perhaps by powers of ten. It's the forward rate alone, in the high-pressure limit, so a small molecule at a reactor's pressure can be far slower, and a surface far faster. The rates aren't checked against measurements, and an error of 10 kJ/mol changes one 8-fold at 300 °C. The methods share their entropies, whose error can be tenfold too, and isn't in the spread.", "200 °C": {"log10_of_the_rate_per_s": {"ωB97M-V": 4.1, "PBE0-D3(BJ)": 4.6, "r²SCAN-D4": 3.3, "ωB97M(2)": -4.9, "CCSD(T)": 0.4}, "spread_across_methods_in_powers_of_ten": 9.5, "in_ωB97M-V": {"set_by": "the products' parting", "ΔH_kJ_per_mol": 147, "log10_of_the_prefactor_of_exp(−ΔH/RT)_per_s": 20.4}}, "300 °C": {"log10_of_the_rate_per_s": {"ωB97M-V": 7.0, "PBE0-D3(BJ)": 7.4, "r²SCAN-D4": 6.3, "ωB97M(2)": -0.5, "CCSD(T)": 3.9}, "spread_across_methods_in_powers_of_ten": 7.9, "in_ωB97M-V": {"set_by": "the products' parting", "ΔH_kJ_per_mol": 147, "log10_of_the_prefactor_of_exp(−ΔH/RT)_per_s": 20.3}}, "400 °C": {"log10_of_the_rate_per_s": {"ωB97M-V": 8.9, "PBE0-D3(BJ)": 9.3, "r²SCAN-D4": 8.3, "ωB97M(2)": 2.5, "CCSD(T)": 6.3}, "spread_across_methods_in_powers_of_ten": 6.7, "in_ωB97M-V": {"set_by": "the products' parting", "ΔH_kJ_per_mol": 146, "log10_of_the_prefactor_of_exp(−ΔH/RT)_per_s": 20.3}}}, "species": [{"species": "CoEt(CO)4", "name": "tetracarbonyl(ethyl)cobalt", "formula": "C6H5CoO4", "spin": "singlet", "spins_tried": ["singlet", "triplet"], "starts_relaxed": {"by the learned potential": 29, "by DFT, until clearly higher": 3}, "in_PBE0-D3(BJ)": {"bonds_to_the_centre": [{"ligand": "Et", "count": 1, "distances_Å": {"Co–C": 2.073}, "bond_order": 0.55, "relaxed_force_constant_N_per_m": 144, "ligand's_intrinsic_charge_e": -0.17}, {"ligand": "CO", "count": 4, "distances_Å": {"Co–C": 1.775}, "bond_order": 0.71, "relaxed_force_constant_N_per_m": 284, "ligand's_intrinsic_charge_e": -0.09}], "angles_degrees": {"C–Co–C": [84, 96, 117, 122, 180]}, "centre's_charge_e": {"intrinsic": 0.68, "Bader": 0.61}, "dipole_moment_D": 0.37, "highest_filled_level_eV": -7.38, "orbital_gap_eV": 6.49, "zero_point_energy_kJ_per_mol": 262.4, "entropy_at_298_K_J_per_mol_K": 465, "strongest_harmonic_infrared_bands_[cm⁻¹,km/mol]": [[590, 63], [601, 202], [2121, 2178], [2138, 556], [2198, 223]], "atoms_Å": "Co 0.000 0.000 0.000; C 1.091 1.120 -2.630; C 0.443 -0.106 -2.022; H 0.461 2.007 -2.553; H 1.281 0.949 -3.695; H 2.050 1.359 -2.167; H 1.089 -0.976 -2.139; H -0.497 -0.328 -2.526; C -0.376 0.102 1.732; O -0.615 0.172 2.838; C -0.615 -1.652 -0.242; O -0.992 -2.702 -0.457; C 1.755 0.198 0.189; O 2.884 0.303 0.267; C -1.053 1.343 -0.489; O -1.729 2.184 -0.847"}}, {"species": "Co(CO)4", "name": "tetracarbonylcobalt", "formula": "C4CoO4", "spin": "doublet", "⟨S²⟩_in_ωB97M-V": 0.78, "starts_relaxed": {"by the learned potential": 16, "by DFT, until clearly higher": 2}, "in_PBE0-D3(BJ)": {"bonds_to_the_centre": [{"ligand": "CO", "count": 3, "distances_Å": {"Co–C": 1.809}, "bond_order": 0.68, "relaxed_force_constant_N_per_m": 240, "ligand's_intrinsic_charge_e": -0.17}, {"ligand": "CO", "count": 1, "distances_Å": {"Co–C": 1.819}, "bond_order": 0.69, "relaxed_force_constant_N_per_m": 206, "ligand's_intrinsic_charge_e": -0.15}], "angles_degrees": {"C–Co–C": [98, 99, 118]}, "centre's_charge_e": {"intrinsic": 0.67, "Bader": 0.63}, "centre's_intrinsic_spin_population": 0.98, "dipole_moment_D": 0.36, "highest_filled_level_eV": -7.06, "orbital_gap_eV": 3.74, "zero_point_energy_kJ_per_mol": 84.7, "entropy_at_298_K_J_per_mol_K": 410, "strongest_harmonic_infrared_bands_[cm⁻¹,km/mol]": [[446, 22], [482, 23], [516, 185], [2121, 2592], [2133, 753]], "atoms_Å": "Co 0.000 0.000 0.000; C -1.481 -0.286 1.000; O -2.416 -0.495 1.609; C 1.608 -0.307 0.771; O 2.618 -0.530 1.238; C -0.090 1.251 -1.305; O -0.149 2.009 -2.148; C -0.088 -1.485 -1.046; O -0.144 -2.411 -1.698"}}, {"species": "Et", "name": "ethyl radical", "formula": "C2H5", "smiles": "[CH2]C", "spin": "doublet", "⟨S²⟩_in_ωB97M-V": 0.753}], "notes_on_the_results": {"doubts": ["ωB97M-V's reaction energy is 34 kJ/mol below CCSD(T)'s 197 (both electronic), so the main value is unsure.", "The reaction energy by ωB97M(2) lies 75 kJ/mol outside the range of ωB97M-V, PBE0-D3(BJ) and r²SCAN-D4. Either side may be wrong, as where one determinant describes a species badly.", "CCSD(T) is unsure for CoEt(CO)4, whose T1 diagnostic is 0.047."]}, "run_times": ["search over shapes, conformers and spins, with the learned potential OrbMol-v2, 3 runs (7 to 16 atoms): 14 to 150 s each on 4 vCPUs (AMD EPYC, Intel Xeon).", "PBE0-D3(BJ) relaxations and vibrations, in the DFT code (16 atoms): 682 s on 8 vCPUs (AMD EPYC).", "single points in four functionals, with PBE0's charges and bond orders, in the DFT code (16 atoms): 162 s on 8 vCPUs (AMD EPYC).", "PBE0-D3(BJ) relaxations and vibrations, in the DFT code, 2 runs (7 to 9 atoms): 20 to 779 s each on 4 vCPUs (AMD EPYC).", "single points in four functionals, with PBE0's charges and bond orders, in the DFT code, 2 runs (7 to 9 atoms): 19 to 145 s each on 4 vCPUs (AMD EPYC).", "CCSD(T) in a triple-zeta basis, and MP2 in a quadruple-zeta one, in the DFT code (16 atoms): 1,009 s on 16 vCPUs (AMD EPYC).", "CCSD(T) in a triple-zeta basis, and MP2 in a quadruple-zeta one, in the DFT code, in which at least one calculation stopped for want of memory (9 atoms): 637 s on 16 vCPUs (AMD EPYC).", "CCSD(T) in a triple-zeta basis, and MP2 in a quadruple-zeta one, in the DFT code (9 atoms): 1,390 s on 32 vCPUs (AMD EPYC).", "CCSD(T) in a triple-zeta basis, and MP2 in a quadruple-zeta one, in the DFT code (7 atoms): 9 s on 4 vCPUs (AMD EPYC).", "PBE0-D3(BJ) single points of the two unrelaxed fragments, in the DFT code (9 atoms): 13 s on 4 vCPUs (AMD EPYC)."]}